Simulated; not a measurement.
{"formula": "CsAuF4", "space_group": "Immm", "property": "phonon spectrum", "method": {"name": "harmonic phonons by finite displacements in r²SCAN", "program": "The DFT code for the forces and phonopy 4.13 for the interpolation, with our own scripts for the force constants and sums", "known_error": "In our tests of r²SCAN on insulators without moments, the highest optical frequency at Γ, without any longitudinal shift, was typically 1.3% from the measured one (91 crystals) and the entropy at 298 K 1.2% (62), with nine in ten within about 6 and 4%, but one soft polar mode was 30% too low."}, "notes": ["The force constants are from frozen waves at 5 distinct wavevectors, on a superlattice that is at least 10 Å across.", "The LO–TO splitting is from Born charges and ε∞ found by perturbation theory with r²SCAN.", "The optical frequencies at Γ are without the shift of the longitudinal modes.", "The sums over the modes are given whether or not the crystal survives to each temperature, and leave out anharmonicity and thermal expansion.", "An instability between the calculated wavevectors could be missed, as could a weak one to a uniform strain.", "The Debye temperature is that of a Debye spectrum with the same mean frequency, and can lie far from the usual one, which rests on the sound waves.", "The dispersion's lines are in the reciprocal axes of the conventional cell, and run from Γ up to the wave that doubles the primitive cell. A point with * is interpolated, which is least sure for the lowest branches, and can make a real mode imaginary. At ζ = 0 the longitudinal modes have their shift for that direction.", "Wavevectors q are in the reciprocal axes of the conventional cell.", "The values leave out spin–orbit coupling.", "The remaining notes are on the crystal's structure and ground state.", "In our tests on compounds of Rh, Ir, Pd, Pt or Au with oxygen or a halogen, the gap in r²SCAN was typically 30 to 50% narrower than HSE06's, which may itself be too wide.", "With spin–orbit coupling a gap in r²SCAN is usually too narrow, so it needn't be nearer the real one than the gap without."], "structure": {"cell": {"a": 5.384, "b": 6.64, "c": 12.676}, "sites": [["Cs", "4i", 0, 0, 0.2162], ["Au", "2b", 0, 0.5, 0.5], ["Au", "2d", 0.5, 0, 0.5], ["F", "4g", 0, 0.2095, 0], ["F", "4j", 0.5, 0, 0.3472], ["F", "8l", 0, 0.2983, 0.3899]], "relaxed_in": "r²SCAN", "starting_structure": "a calculated one from the Materials Project"}, "values": {"has_imaginary_modes": false, "highest_frequency_cm-1": 627, "optical_frequencies_at_gamma_cm-1": [41, 46, 54, 56, 56, 60, 65, 66, 67, 72, 90, 95, 95, 117, 148, 205, 211, 211, 221, 224, 235, 246, 255, 255, 268, 549, 550, 574, 576, 577, 582, 586, 586], "highest_longitudinal_frequency_at_gamma_cm-1": 627, "frequencies_at_zone_boundary_cm-1": {"q = (0, 1/2, 1/2)": [23, 27, 35, 43, 51, 52, 55, 56, 56, 66, 69, 76, 80, 90, 99, 102, 110, 125, 206, 208, 216, 227, 237, 239, 245, 250, 255, 266, 547, 551, 572, 572, 582, 586, 601, 616], "q = (1/2, 0, 1/2)": [31, 33, 40, 45, 49, 54, 59, 61, 62, 64, 66, 78, 83, 92, 95, 107, 115, 122, 196, 203, 218, 229, 236, 244, 246, 252, 253, 270, 549, 550, 575, 578, 578, 580, 584, 591], "q = (0, 0, 1)": [32, 34, 37, 38, 39, 48, 52, 52, 52, 65, 72, 73, 73, 91, 92, 96, 118, 147, 205, 210, 215, 221, 225, 235, 246, 254, 255, 269, 549, 552, 572, 575, 577, 583, 586, 624], "q = (1/2, 1/2, 0)": [36, 41, 48, 48, 48, 51, 52, 55, 57, 59, 73, 80, 82, 91, 103, 107, 117, 134, 202, 207, 214, 229, 231, 235, 250, 252, 252, 268, 547, 552, 573, 575, 575, 586, 589, 600]}, "dispersion_cm-1": {"(ζ, 0, 0)": {"ζ = 0": [0, 0, 0, 41, 46, 54, 56, 60, 64, 65, 67, 72, 77, 90, 95, 95, 117, 148, 205, 211, 213, 221, 235, 246, 252, 255, 256, 268, 549, 550, 574, 576, 577, 582, 586, 586], "ζ = 1/2*": [24, 39, 41, 48, 49, 50, 54, 56, 66, 67, 67, 80, 82, 92, 95, 102, 118, 122, 196, 203, 218, 229, 237, 243, 246, 253, 255, 270, 549, 550, 576, 576, 578, 578, 584, 593], "ζ = 1": [32, 34, 37, 38, 39, 48, 52, 52, 52, 65, 72, 73, 73, 91, 92, 96, 118, 147, 205, 210, 215, 221, 225, 235, 246, 254, 255, 269, 549, 552, 572, 575, 577, 583, 586, 624]}, "(0, ζ, 0)": {"ζ = 0": [0, 0, 0, 41, 47, 54, 56, 56, 65, 66, 67, 72, 77, 90, 95, 95, 117, 148, 205, 211, 211, 221, 224, 236, 248, 255, 255, 268, 549, 550, 574, 577, 582, 585, 586, 624], "ζ = 1/2*": [22, 34, 40, 41, 45, 47, 53, 53, 61, 66, 71, 74, 82, 90, 99, 102, 110, 125, 206, 208, 216, 227, 237, 239, 245, 250, 254, 266, 547, 550, 571, 574, 578, 593, 598, 617], "ζ = 1": [32, 34, 37, 38, 39, 48, 52, 52, 52, 65, 72, 73, 73, 91, 92, 96, 118, 147, 205, 210, 215, 221, 225, 235, 246, 254, 255, 269, 549, 552, 572, 575, 577, 583, 586, 624]}, "(0, 0, ζ)": {"ζ = 0": [0, 0, 0, 41, 46, 54, 56, 56, 60, 65, 66, 67, 72, 95, 95, 111, 117, 148, 205, 211, 211, 221, 224, 235, 246, 255, 257, 271, 549, 550, 574, 576, 581, 582, 586, 627], "ζ = 1/2*": [17, 18, 40, 41, 45, 49, 52, 53, 55, 59, 70, 70, 73, 93, 96, 103, 117, 148, 205, 211, 213, 221, 225, 235, 246, 255, 256, 270, 549, 551, 574, 576, 577, 582, 586, 625], "ζ = 1": [32, 34, 37, 38, 39, 48, 52, 52, 52, 65, 72, 73, 73, 91, 92, 96, 118, 147, 205, 210, 215, 221, 225, 235, 246, 254, 255, 269, 549, 552, 572, 575, 577, 583, 586, 624]}}, "density_of_states": {"bin_width_cm-1": 40, "percent_of_modes": [6, 28, 13, 3, 1, 16, 12, 0, 0, 0, 0, 0, 0, 6, 15, 2]}, "mean_frequency_cm-1": 227, "mean_frequency_by_element_cm-1": {"Cs": 62, "Au": 139, "F": 291}, "debye_temperature_of_the_mean_frequency_K": 436, "widest_gap_cm-1": 275, "branch_groups": [{"branches": 18, "range_cm-1": [0, 148], "kinetic_energy_percent": {"F": 42, "Cs": 33, "Au": 25}}, {"branches": 9, "range_cm-1": [196, 257], "kinetic_energy_percent": {"F": 92}}, {"branches": 1, "range_cm-1": [266, 271], "kinetic_energy_percent": {"F": 93}}, {"branches": 2, "range_cm-1": [546, 552], "kinetic_energy_percent": {"F": 100}}, {"branches": 6, "range_cm-1": [570, 627], "kinetic_energy_percent": {"F": 89, "Au": 11}}], "zero_point_energy_meV_per_atom": 42.3, "vibrational_free_energy_meV_per_atom": {"50 K": 41, "100 K": 35, "200 K": 12, "298 K": -19, "600 K": -157, "1000 K": -398}, "vibrational_entropy_J_per_K_mol_atoms": {"50 K": 7.2, "100 K": 15.4, "200 K": 27.1, "298 K": 35.3, "600 K": 51.3, "1000 K": 63.7}, "isochoric_heat_capacity_J_per_K_mol_atoms": {"50 K": 9.4, "100 K": 14.4, "200 K": 19.2, "298 K": 21.6, "600 K": 23.9, "1000 K": 24.6}, "isochoric_specific_heat_at_298_K_J_per_g_K": 0.319, "mean_on_site_force_constant_N_per_m": {"Cs": 34, "Au": 580, "F": 139}, "rms_displacement_along_one_axis_at_298_K_Å": {"Cs": 0.154, "Au": 0.135, "F": 0.192}, "rms_displacement_along_one_axis_at_0_K_Å": {"Cs": 0.048, "Au": 0.039, "F": 0.077}, "rms_displacement_by_axis_at_298_K_Å": {"Cs": {"a": 0.162, "b": 0.164, "c": 0.133}, "Au": {"a": 0.138, "b": 0.149, "c": 0.117}, "F": {"a": 0.203, "b": 0.201, "c": 0.171}}}, "ground_state": {"method": "r²SCAN", "program": "dft", "energy_above_hull_meV_per_atom": 0, "magnetic_order": "none"}, "notes_on_the_results": {"notes": ["The zone's boundary is listed only where a wave doubles the cell. The softest mode there has 45% of its kinetic energy on Au, 28% on F and 27% on Cs, and moves the atoms mostly along a."]}, "run_times": {"this_property": ["r²SCAN single point, 15 runs (12 atoms, 96 k-points): 17 to 31 s each on 4 vCPUs (AMD EPYC), summing to 6.6 min.", "r²SCAN single point, 42 runs (24 atoms, 48 k-points): 11 to 20 s each on 16 vCPUs (AMD EPYC), summing to 11 min.", "r²SCAN DFPT permittivity and Born charges with their ground state (12 atoms, 48 k-points, further k-points of its own for the field's response): 11 s on 16 vCPUs (AMD EPYC).", "phonopy, phonon spectrum and thermal properties from given force constants (12 atoms): 5 s on 4 vCPUs (AMD EPYC).", "phonopy, phonon density of states from given force constants (12 atoms): 3 s on 4 vCPUs (AMD EPYC).", "phonopy, phonon dispersion from given force constants (12 atoms): 2 s on 4 vCPUs (AMD EPYC).", "Together these used 3.4 vCPU-hours."]}}